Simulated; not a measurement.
{"formula": "Li3Mn2HfSe6", "space_group": "C2/m", "property": "orbital make-up of the electronic states", "method": {"name": "r²SCAN, with Löwdin's projections of the states", "program": "our DFT code", "known_error": "In our tests on 61 crystals, our DFT code and VASP agreed within 0.05 eV on a centre and 1 point on a share nine times in ten, but another choice of orbitals often changes a share by 10 to 60% of itself, and typically moves a centre by 0.1 eV, or by 0.3 for an early metal's d and 0.7 for a metal's p."}, "notes": ["Our DFT code projects the states on free atoms' orbitals, made orthogonal by Löwdin's method, and our own script averages over energy, so counts and shares are approximate.", "A shell's centre is the mean energy of the middle 80% of its filled states, over all its element's atoms, and its marks are the means around their 10% and 90% points. Its count includes its share of the bonds, so a formally empty shell has one too.", "Energies are from the Fermi level, and states are counted down to −12 eV, or −17 for Hf 5d and Se 4p. A shell may have gaps between its marks, so its centre is a mean and needn't be a level. Weight in a distant band can pull a mark far out, and the centre too.", "Densities of states are of both spins, and are converged to about 5%, except beside narrow peaks and in dips. Those at the Fermi level are averaged over about 0.1 eV, so beside a steep edge they take in its tail.", "The rest of the states lies in shells that aren't named, such as most elements' outer s, or in no orbital, as between the atoms. Most metals' empty p shells aren't projected on, so their neighbours' counts and shares take in part of that weight.", "These states are calculated without spin–orbit coupling, which would split Hf 5d and Se 4p.", "The remaining notes are on the crystal's structure and ground state.", "Without a U, r²SCAN can turn an insulating sulfide or selenide with moments into a metal, as r²SCAN did GaV₄S₈ in our tests, though most such metals had no gap in HSE06 either.", "r²SCAN can give a metal moments that are too large, or that the real one lacks, and can choose the wrong order."], "values": {"filled_shells": {"Mn 3d": {"electrons_per_atom": 5.3, "centre_eV": -3.24, "lower_mark_eV": -4.4, "upper_mark_eV": -1.4}, "Hf 5d": {"electrons_per_atom": 2.6, "centre_eV": null, "lower_mark_eV": null, "upper_mark_eV": -1.9}, "Se 4p": {"electrons_per_atom": 4.9, "centre_eV": -2.86, "lower_mark_eV": -4.7, "upper_mark_eV": -1.0}}, "states_at_the_fermi_level_per_eV_per_atom": 0.34, "mean_states_per_eV_per_atom_in_ranges_from_the_fermi_level": {"−1.5 to 0 eV": 0.35, "−0.3 to 0 eV": 0.3, "0 to 0.3 eV": 0.27, "0 to 1.5 eV": 0.085}, "shares_at_the_fermi_level_percent": {"Se 4p": 71, "Mn 3d": 22, "Hf 5d": 3, "the rest": 3}, "states_at_the_fermi_level_per_eV_per_atom_of_its_element": {"Mn 3d": 0.46, "Hf 5d": 0.11, "Se 4p": 0.49}}, "structure": {"cell": {"a": 6.565, "b": 11.408, "c": 6.744, "beta": 108.81}, "sites": [["Li", "2a", 0, 0, 0], ["Li", "4g", 0, 0.3329, 0], ["Mn", "4h", 0, 0.1666, 0.5], ["Hf", "2d", 0, 0.5, 0.5], ["Se", "4i", 0.2463, 0, 0.7387], ["Se", "8j", 0.2467, 0.3334, 0.738]], "relaxed_in": "r²SCAN", "starting_structure": "a calculated one from the Alexandria database"}, "ground_state": {"method": "r²SCAN", "program": "our DFT code", "energy_above_hull_meV_per_atom": 19, "magnetic_order": "ferromagnetic"}, "notes_on_the_results": {"notes": ["Part of Hf 5d lies far down, among the s bands, which pull its lower mark down to −11.3 eV, and can pull its centre too, which comes out at −4.01 eV, so neither is given as a value.", "Within 1.5 eV of the Fermi level the density of states, per eV and atom and averaged over about 0.1 eV, is highest (0.51) at the lower end of that range. Unaveraged, it is under 0.002, as in a gap or a very light band, from about +0.38 to +1.08 eV.", "The remaining notes are on the crystal's structure and ground state.", "The ground state's Fermi level lies about 0.4 eV below a gap of about 0.7 eV, with 1 hole between them for every 12 atoms."]}, "run_times": {"this_property": ["Our DFT code, r²SCAN single point with density of states (12 atoms, 294 k-points, 1,584-point k-mesh for the density of states, spin-polarised): 2.9 min on 16 vCPUs (Intel Xeon)."]}}